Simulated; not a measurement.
{"reaction": "GaCp3 → GaCp2 + Cp", "what": "Loss of Cp from tris(cyclopentadienyl)gallium as a radical, in the gas", "ligands": {"Cp": "cyclopentadienyl"}, "about": "Each species is calculated as one uncharged molecule in vacuum, in its lowest form found, whatever its form in a real solid, liquid or vapour. Molecules are chosen to fill series, and some have never been made.", "series": ["Loss of Cp from MCp3 as a radical, in the gas", "Loss of X from GaX3 as a radical, in the gas", "Loss of Cp from GaCpZ2 as a radical, in the gas"], "method": {"program": "The DFT code, in Gaussian basis sets, with all electrons and scalar relativity (X2C).", "structures": "Shapes, conformers and spins were searched with the learned potential OrbMol-v2. The lowest few of each spin were then relaxed in PBE0-D3(BJ), which also gave the harmonic vibrations. That used x2c-TZVPPall on C and H, and the energies' basis on other atoms.", "energies": "Single points on those structures, each with a search for lower electronic states, in x2c-TZVPPall (quadruple zeta from K on) with added diffuse functions, and with no counterpoise correction. Open shells are unrestricted, and so is a singlet where that lowers it. Each species has the spin that is lowest in ωB97M-V, which is the main method. ωB97M(2) is a double hybrid.", "CCSD(T)": "On restricted Hartree–Fock orbitals, in x2c-TZVPPall, plus MP2's change on going to x2c-QZVPPall with added diffuse functions. Hf to Hg instead have cc-pwCVTZ-PP and cc-pwCVQZ-PP, with core potentials. The valence is correlated, with any shells just under it, and the rest is frozen. It isn't extrapolated to a complete basis.", "thermal_terms": "An ideal gas at 1 bar, of rigid rotors with PBE0-D3(BJ)'s unscaled harmonic vibrations. The entropy of modes under about 100 cm⁻¹ is damped by Grimme's formula. Only one conformer counts, so entropies and free energies of floppy molecules are rough. All the methods share these terms, and the spin–orbit shift.", "charges_and_bond_orders": "Intrinsic charges and spin populations come from the DFT code's own form of intrinsic atomic orbitals, and bond orders are Wiberg–Mayer indices in similar orbitals.", "spin_orbit_coupling": "Only degenerate radicals' first-order lowering is counted, from their PBE0 orbitals, or for a free atom from the DFT code's built-in PBE atom."}, "check_against_measurements": "This reaction counts as unchecked, as the check had too few cases like it. On 36 measured main-group bond enthalpies (nearly all to H, halogens or alkyls, and none of them to Ga or In), ωB97M-V is off by a mean of 10 kJ/mol (3.1%), and passes the marks that were set beforehand.", "check_of_the_search": "Of 139 random reactions that were searched again, with 2.5 times the effort and other random starts, 0 of 263 species and 2 of 32 saddles came out over 4 kJ/mol lower. The largest fall in a barrier was 41 kJ/mol (13%). The reaction enthalpies moved by a mean of 0.1 kJ/mol (0.04%). That leaves out 1 whose repeat hadn't ended.", "doubts": ["Some of these results are doubtful; see the notes after them."], "products_less_reactants": {"enthalpy_at_298_K_kJ_per_mol": {"ωB97M-V": 246.7, "PBE0-D3(BJ)": 244.8, "r²SCAN-D4": 234.8, "ωB97M(2)": 260.2, "CCSD(T)": 257.9}, "agreement": "The 5 values agree on its sign. They span 25 kJ/mol, or 10% of ωB97M-V's.", "its_parts_kJ_per_mol": {"ωB97M-V electronic energy": 259.9, "spin–orbit shift": 0.0, "PBE0-D3(BJ) zero-point energy": -16.9, "heating to 298 K": 3.7}, "PBE0-D3(BJ)_entropy_at_298_K_J_per_mol_K": 217, "ωB97M-V_Gibbs_energy_at_1_bar_kJ_per_mol": {"298 K": 182, "500 K": 137, "700 K": 93}, "D3(BJ)_dispersion's_part_of_PBE0's_value_kJ_per_mol": 23.7}, "the_broken_bond_in_PBE0-D3(BJ)": {"ligand": "Cp", "binds": "by 1 of its 5 possible donor atoms", "distances_Å": {"Ga–C": [2.022, 2.619, 2.627, 3.28, 3.284]}, "sum_of_those_bonds'_orders": 0.95, "relaxed_force_constant_N_per_m": 164, "ligand's_intrinsic_charge_e": -0.3, "ligand's_Bader_charge_e": -0.43, "electronic_energy_to_part_the_unrelaxed_fragments_kJ_per_mol": 301, "their_relaxation_afterwards_kJ_per_mol": {"the rest": -20, "the ligand": -23}}, "ceilings_on_the_rate": {"method": "A rough ceiling, as no path was searched: the equilibrium constant, times the rate at which the two products would rejoin if every collision of hard spheres 5 Å across did so, and at most kT/h. A barrier to rejoining, a change of spin or the need to line up makes the real rate lower, perhaps by powers of ten. It's the forward rate alone, in the high-pressure limit, so a small molecule at a reactor's pressure can be far slower, and a surface far faster. The rates aren't checked against measurements, and an error of 10 kJ/mol changes one 8-fold at 300 °C. The methods share their entropies, whose error can be tenfold too, and isn't in the spread.", "200 °C": {"log10_of_the_rate_per_s": {"PBE0-D3(BJ)": -5.9, "r²SCAN-D4": -4.8, "ωB97M(2)": -7.6, "CCSD(T)": -7.3}, "spread_across_methods_in_powers_of_ten": 2.8, "in_ωB97M-V": {"set_by": "the products' parting", "ΔH_kJ_per_mol": 246, "log10_of_the_prefactor_of_exp(−ΔH/RT)_per_s": 21.1}}, "300 °C": {"log10_of_the_rate_per_s": {"PBE0-D3(BJ)": -1.2, "r²SCAN-D4": -0.2, "ωB97M(2)": -2.6, "CCSD(T)": -2.3}, "spread_across_methods_in_powers_of_ten": 2.3, "in_ωB97M-V": {"set_by": "the products' parting", "ΔH_kJ_per_mol": 246, "log10_of_the_prefactor_of_exp(−ΔH/RT)_per_s": 21.1}}, "400 °C": {"log10_of_the_rate_per_s": {"PBE0-D3(BJ)": 2.1, "r²SCAN-D4": 2.9, "ωB97M(2)": 0.9, "CCSD(T)": 1.1}, "in_ωB97M-V": {"set_by": "the products' parting", "ΔH_kJ_per_mol": 245, "log10_of_the_prefactor_of_exp(−ΔH/RT)_per_s": 21.0}}}, "species": [{"species": "GaCp3", "name": "tris(cyclopentadienyl)gallium", "formula": "C15H15Ga", "spin": "singlet", "starts_relaxed": {"by the learned potential": 40, "by DFT, until clearly higher": 3}, "in_PBE0-D3(BJ)": {"bonds_to_the_centre": [{"ligand": "Cp", "count": 3, "binds": "by 1 of its 5 possible donor atoms", "distances_Å": {"Ga–C": [2.022, 2.619, 2.627, 3.28, 3.284]}, "sum_of_those_bonds'_orders": 0.95, "relaxed_force_constant_N_per_m": 164, "ligand's_intrinsic_charge_e": -0.3}], "angles_degrees": {"Cp–Ga–Cp": [120]}, "centre's_charge_e": {"intrinsic": 0.9, "Bader": 1.29}, "dipole_moment_D": 0.0, "highest_filled_level_eV": -6.36, "orbital_gap_eV": 5.57, "zero_point_energy_kJ_per_mol": 655.6, "entropy_at_298_K_J_per_mol_K": 514, "strongest_harmonic_infrared_bands_[cm⁻¹,km/mol]": [[395, 82], [668, 77], [770, 321], [870, 451], [1006, 97]], "atoms_Å": "Ga 0.000 0.000 0.000; C 1.651 -0.038 -1.167; C 1.802 1.401 -1.300; C 2.707 1.825 -0.357; C 3.184 0.695 0.367; C 2.580 -0.438 -0.122; H 1.369 -0.686 -1.991; H 1.284 2.010 -2.027; H 2.999 2.850 -0.178; H 3.894 0.730 1.181; H 2.751 -1.457 0.193; C -0.013 1.102 1.696; C -1.221 1.851 1.394; C -2.276 1.227 2.015; C -1.787 0.111 2.749; C -0.425 0.033 2.590; H 0.976 1.550 1.719; H -1.255 2.745 0.788; H -3.314 1.522 1.944; H -2.396 -0.574 3.323; H 0.245 -0.684 3.042; C -1.772 -0.499 -1.858; C -1.164 -1.352 -2.748; C -0.667 -2.483 -2.041; C -0.963 -2.341 -0.707; C -1.636 -1.066 -0.527; H -2.274 0.430 -2.084; H -1.060 -1.185 -3.811; H -0.128 -3.309 -2.483; H -0.748 -3.042 0.087; H -2.339 -0.872 0.277"}}, {"species": "GaCp2", "name": "bis(cyclopentadienyl)gallium", "formula": "C10H10Ga", "spin": "doublet", "⟨S²⟩_in_ωB97M-V": 0.762, "starts_relaxed": {"by the learned potential": 36, "by DFT, until clearly higher": 3}, "in_PBE0-D3(BJ)": {"bonds_to_the_centre": [{"ligand": "Cp", "count": 1, "binds": "by 1 of its 5 possible donor atoms", "distances_Å": {"Ga–C": [2.27, 2.825, 2.838, 3.477, 3.483]}, "sum_of_those_bonds'_orders": 0.83, "relaxed_force_constant_N_per_m": 24, "ligand's_intrinsic_charge_e": -0.24}, {"ligand": "Cp", "count": 1, "binds": "by 5 of its 5 possible donor atoms", "distances_Å": {"Ga–C": [2.223, 2.33, 2.352, 2.545, 2.559]}, "sum_of_those_bonds'_orders": 1.23, "ligand's_intrinsic_charge_e": -0.25}], "angles_degrees": {"Cp–Ga–Cp": [142]}, "centre's_charge_e": {"intrinsic": 0.49, "Bader": 0.8}, "centre's_intrinsic_spin_population": 0.5, "dipole_moment_D": 0.73, "highest_filled_level_eV": -5.35, "orbital_gap_eV": 2.31, "zero_point_energy_kJ_per_mol": 433.4, "entropy_at_298_K_J_per_mol_K": 446, "strongest_harmonic_infrared_bands_[cm⁻¹,km/mol]": [[308, 69], [750, 172], [817, 203], [1422, 31], [1466, 34]], "atoms_Å": "Ga 0.000 0.000 0.000; C 2.076 1.915 -0.045; C 2.210 2.322 -1.346; C 2.461 1.172 -2.169; C 2.482 0.055 -1.376; C 2.219 0.476 -0.020; H 1.909 2.539 0.819; H 2.139 3.340 -1.703; H 2.608 1.193 -3.240; H 2.671 -0.962 -1.687; H 2.505 -0.089 0.858; C -2.211 -0.799 -0.974; C -1.250 -0.390 -1.928; C -0.991 0.992 -1.725; C -1.776 1.413 -0.618; C -2.535 0.306 -0.173; H -2.593 -1.802 -0.857; H -0.808 -1.004 -2.698; H -0.330 1.610 -2.311; H -1.803 2.413 -0.213; H -3.206 0.303 0.672"}}, {"species": "Cp", "name": "cyclopentadienyl radical", "formula": "C5H5", "smiles": "[CH]1C=CC=C1", "spin": "doublet", "⟨S²⟩_in_ωB97M-V": 0.767}], "notes_on_the_results": {"doubts": ["By the learned potential, GaCp2 has a rearranged form, with 1 C–Ga bond broken, that is about 8 kJ/mol lower. The values are for the intact form."]}, "run_times": ["search over shapes, conformers and spins, with the learned potential OrbMol-v2, 3 runs (10 to 31 atoms): 20 to 424 s each on 4 vCPUs (AMD EPYC).", "PBE0-D3(BJ) relaxations and vibrations, in the DFT code (31 atoms): 624 s on 16 vCPUs (AMD EPYC).", "single points in four functionals, with PBE0's charges and bond orders, in the DFT code (31 atoms): 253 s on 16 vCPUs (Intel Xeon).", "PBE0-D3(BJ) relaxations and vibrations, in the DFT code (21 atoms): 655 s on 8 vCPUs (AMD EPYC).", "single points in four functionals, with PBE0's charges and bond orders, in the DFT code (21 atoms): 169 s on 8 vCPUs (AMD EPYC).", "PBE0-D3(BJ) relaxations and vibrations, in the DFT code (10 atoms): 28 s on 4 vCPUs (AMD EPYC).", "single points in four functionals, with PBE0's charges and bond orders, in the DFT code (10 atoms): 54 s on 4 vCPUs (AMD EPYC).", "CCSD(T) in a triple-zeta basis, and MP2 in a quadruple-zeta one, in the DFT code, 2 runs (21 to 31 atoms): 87 to 95 s each on one H200.", "CCSD(T) in a triple-zeta basis, and MP2 in a quadruple-zeta one, in the DFT code (10 atoms): 66 s on 8 vCPUs (AMD EPYC).", "PBE0-D3(BJ) single points of the two unrelaxed fragments, in the DFT code (21 atoms): 15 s on 8 vCPUs (AMD EPYC)."]}